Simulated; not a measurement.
{"title": "The resistivity that dilute Ge adds to NiSi2", "method": "Plane-wave PAW DFT in our DFT code, at 570 eV with a Fermi–Dirac smearing of 0.1 eV. In a small cell of 81 sites, r²SCAN relaxed each defect from one or more shaken starts with no symmetry, and the lowest end was searched for lower electronic and magnetic states in each functional but LAK, which is run without spin, and only where r²SCAN finds no moment. A moment that gains under 0.01 eV is dropped. That form, and up to two within 0.2 eV of it, were then relaxed with their symmetry held in a large cell of 192 sites at the crystal's own lattice, which chose between them. The resistivity is that of a lone defect in the infinite metal, to all orders in the large cell's self-consistent potential (on 4×4×4 k-points), and is averaged over its equivalent sites and orientations. One at.% is one defect for each 100 of the crystal's atoms. Between the sites, a separate search in that small cell began from the host's own relaxed interstitials, with the guest in the place of a neighbouring host atom. Up to five of its lowest new ends were further starts, and were ranked in the large cell too. One is taken if it's lower by about 0.02 eV or more. At the Ni site, a separate search in that small cell began with the guest in holes beside the empty site, or in the place of an unlike neighbour that had moved onto it. A few of its lowest new ends were further starts, and were ranked in the large cell too. One is taken if it's lower by about 0.02 eV or more. At the Ni site, a lower form of another sort, with the guest well off that site or a host atom off its own, is given separately, as a pair. Its gain is from the final runs, while the energies of the next lowest ends are the relaxations', so the two can differ. PBEsol, RPBE and LAK take the same structure, scaled to their own volume of the crystal. It's the cold, dilute limit, with no phonons, clusters or Kondo effect, and with no spin–orbit coupling unless that is named.", "our tests": "In our r²SCAN tests on about ten symmetric defects in six good metals, a denser mesh or a smearing of 0.04 eV changed the resistivity by at most 2%, and a cell of half the size by at most 4% (or 5% for one very weak scatterer). On 28 impurities' places, about twice as many fresh starts of the same kinds found nothing lower by more than about 0.01 eV, but other kinds of start often did. The functionals' spread is no bound on the error. Every guest between the sites also had a separate search, which began with it in a host atom's place. That found a lower form for about one in twelve, all in compounds, and their records give that form or tell of it. About half of all the guests between the sites also had a wider search in VASP, which led to a form lower than ours for about 4% of them, so some of the rest probably have one too. Where H, B, C, N, O, F, P, S, Cl or Ar stands for a host atom, it was also searched from farther off that site. That found a lower form or pair at about one site in five, as their records say. Other guests had that search only in a few roomy hosts. About 600 of the searched sites also had a wider search in VASP, which led to a still lower form or pair at about 4% of them, so some of the rest probably have one too.", "lab check": "This method passed its lab check on elemental metals. The main method differed from the measured residual resistivities of 67 solutes and vacancies, in 12 elemental metals, by 30% on average, where our limit for passing is 35%. The 6 vacancies were off by a factor of 1.6 on average (5 too high), and the 12 solutes in cobalt by a factor of 1.6 on average (11 too low). The worst was a magnetic solute, too low by a factor of 4.9 in r²SCAN, but within a quarter in three other functionals. The main method differed from 6 less certain values, among them Ru's only two, by a factor of 2.3 on average. We found no measurement for Rh, Ir or a compound.", "host": {"formula": "NiSi2", "structure": "fluorite", "space group": "Fm-3m (225)", "a, b and c in r²SCAN, Å": [5.386, 5.386, 5.386], "note": "By our own energies silicon separates from this compound before it reaches its exact composition. Even beside silicon, Ni would occupy more than 2% of the Si sites at 400 °C in r²SCAN and RPBE, though not in PBEsol, so the real crystal may never be dilute in its defects."}, "defects": [{"defect": "Ge as an extra atom that has pushed Si off its site", "the added resistivity in the dilute limit, in µΩ·cm per at.%, as a mean over directions": {"r²SCAN": 26.2, "PBEsol": 23.9, "RPBE": 22.9, "LAK": 27.5}, "the methods' range, as % of their mean": 18, "that resistivity from the small cell, in r²SCAN": {"relaxed": 25.7}, "the relaxed defect, in r²SCAN": {"nearest atoms' distances from it, Å (and those of their sites in the perfect crystal)": ["1 Ni at 2.37 (2.27)", "1 Si at 2.39 (0.20)", "2 Ni at 2.40 (2.28)", "2 Si at 2.63 (2.58)", "1 Si at 2.63 (2.59)", "1 Si at 2.92 (2.81)"], "largest move of a host atom, Å": 2.2, "its distance from the nearest site, which is Si's, Å": 0.2, "host atoms that moved over 1 Å": ["Si by 2.20 Å, to 0.48 Å from the nearest site, which is Ni's", "Ni by 1.62 Å, to 1.62 Å from the nearest site, which is its own"], "swelling of the crystal at a fixed number of sites, Å³, from the stress": 30.5, "Bader charge, e": 0.0, "host atoms' median Bader charges, e": {"Ni": -0.99, "Si": 0.49}}, "search": {"starts": 3, "of which ended in this form": 1, "next lowest ends, in r²SCAN": [{"eV higher, in the large cell": 0.05, "nearest atoms": {"Ni": 4, "Si": 4}, "shortest distance, Å": 2.32}, {"eV higher, in the large cell": 0.75, "nearest atoms": {"Si": 8, "Ni": 3}, "shortest distance, Å": 2.32}]}, "doubts": ["Some of these results are doubtful; see the notes after them."], "notes_on_the_results": {"doubts": ["A host atom has moved 2.20 Å from its site, so the method is less reliable for it.", "Its r²SCAN energy of formation is about 0.3 eV lower than in the small cell, and so may not have converged."]}}, {"defect": "Ge on the Ni site", "the added resistivity in the dilute limit, in µΩ·cm per at.%, as a mean over directions": {"r²SCAN": 14.4, "PBEsol": 13.1, "RPBE": 12.3, "LAK": 15.0}, "the methods' range, as % of their mean": 20, "that resistivity from the small cell, in r²SCAN": {"relaxed": 15.0, "with the host's atoms left on their sites": 23.0}, "the relaxed defect, in r²SCAN": {"nearest atoms' distances from it, Å (and those of their sites in the perfect crystal)": ["8 Si at 2.50 (2.33)"], "largest move of a host atom, Å": 0.17, "swelling of the crystal at a fixed number of sites, Å³, from the stress": 16.5, "Bader charge, e": -0.3, "host atoms' median Bader charges, e": {"Ni": -0.99, "Si": 0.49}}, "search": {"starts": 1}, "notes_on_the_results": {"doubts": ["In r²SCAN it's only metastable, since the same atoms are 0.70 eV lower as a pair: Ge on one of Si's sites, near Si on the Ni site."]}}, {"defect": "Ge on the Si site", "the added resistivity in the dilute limit, in µΩ·cm per at.%, as a mean over directions": {"r²SCAN": 1.05, "PBEsol": 0.958, "RPBE": 0.868, "LAK": 0.916}, "the methods' range, as % of their mean": 19, "that resistivity from the small cell, in r²SCAN": {"relaxed": 0.869, "with the host's atoms left on their sites": 0.272}, "the relaxed defect, in r²SCAN": {"nearest atoms' distances from it, Å (and those of their sites in the perfect crystal)": ["4 Ni at 2.39 (2.33)", "6 Si at 2.72 (2.69)"], "largest move of a host atom, Å": 0.05, "swelling of the crystal at a fixed number of sites, Å³, from the stress": 3.6, "Bader charge, e": 0.16, "host atoms' median Bader charges, e": {"Ni": -0.98, "Si": 0.49}}, "search": {"starts": 1}, "doubts": ["Some of these results are doubtful; see the notes after them."], "notes_on_the_results": {"doubts": ["The small cell's value is 17% lower, so the large one's may not have converged."]}}], "lower pairs": [{"defect": "Ge on one of Si's sites, near Si on the Ni site", "the added resistivity in the dilute limit, in µΩ·cm per at.%, as a mean over directions": {"r²SCAN": 16.6, "PBEsol": 15.2, "RPBE": 14.7, "LAK": 17.2}, "the methods' range, as % of their mean": 16, "its energy less that of Ge on the Ni site, which has the same atoms, eV": {"r²SCAN": -0.7, "PBEsol": -0.6, "RPBE": -0.58}, "that resistivity from the small cell, in r²SCAN": {"relaxed": 16.5}, "the relaxed defect, in r²SCAN": {"nearest atoms' distances from it, Å (and those of their sites in the perfect crystal)": ["3 Ni at 2.39 (2.30)", "1 Si at 2.47 (0.09)", "3 Si at 2.68 (2.64)", "3 Si at 2.83 (2.74)"], "largest move of a host atom, Å": 2.38, "distance from the site's middle, Å": 2.42, "its distance from the nearest site, which is Si's, Å": 0.09, "host atoms that moved over 1 Å": ["Si by 2.38 Å, to 0.05 Å from the nearest site, which is Ni's"], "swelling of the crystal at a fixed number of sites, Å³, from the stress": 13.7, "Bader charge, e": 0.08, "host atoms' median Bader charges, e": {"Ni": -0.99, "Si": 0.49}}, "search": {"starts": 2, "of which ended in this form": 1, "next lowest ends, in r²SCAN": [{"eV higher, in the large cell": 0.68, "nearest atoms": {"Si": 8}, "shortest distance, Å": 2.5}]}}], "where it sits": {"about": "Each place's energy over the lowest one's, in eV, with any host atom that it replaces returned to the crystal. Vibrations are left out, and this doesn't say how much dissolves. Those of the lower pairs that have a displaced host atom are left out of all this, and can be the lowest near a bound. The energies depend on the host's chemical potentials, and are given at the two outer bounds, where one of its own point defects costs nothing. A compound that forms a second phase first can stop an eV or more short of either. A functional is left out if those defects lack it, or if in it they would form by themselves. A place that is lowest at both bounds is lowest at any composition, and otherwise these don't settle it.", "at the bound that is rich in Ni": {"as an extra atom that has pushed Si off its site": {"r²SCAN": 4.39, "PBEsol": 4.01, "RPBE": 3.55}, "on the Ni site": {"r²SCAN": 2.83, "PBEsol": 2.62, "RPBE": 2.45}, "on the Si site": {"r²SCAN": 0.0, "PBEsol": 0.0, "RPBE": 0.0}}, "at the bound that is rich in Si": {"as an extra atom that has pushed Si off its site": {"r²SCAN": 3.64, "PBEsol": 3.31, "RPBE": 2.9}, "on the Ni site": {"r²SCAN": 0.58, "PBEsol": 0.49, "RPBE": 0.48}, "on the Si site": {"r²SCAN": 0.0, "PBEsol": 0.0, "RPBE": 0.0}}, "halfway between those": {"as an extra atom that has pushed Si off its site": {"r²SCAN": 4.01, "PBEsol": 3.66, "RPBE": 3.22}, "on the Ni site": {"r²SCAN": 1.71, "PBEsol": 1.56, "RPBE": 1.46}, "on the Si site": {"r²SCAN": 0.0, "PBEsol": 0.0, "RPBE": 0.0}}}, "series": ["The resistivity of Ge between the sites in conductors for wiring", "The resistivity of foreign atoms between the sites of NiSi2", "The resistivity of Ge in place of an atom in conductors for wiring", "The resistivity of foreign atoms on the Ni site of NiSi2", "The resistivity of foreign atoms on the Si site of NiSi2", "The resistivity of Ge paired with a vacancy or a displaced atom in conductors for wiring"], "structures, in r²SCAN": {"crystal": {"primitive vectors, Å": [[0.0, 2.6932, 2.6932], [2.6932, 0.0, 2.6932], [2.6932, 2.6932, 0.0]], "atoms, Å": ["Ni 0 0 0", "Si 1.3466 1.3466 1.3466", "Si 4.0397 4.0397 4.0397"], "supercell, in primitive vectors": [[4, 0, 0], [0, 4, 0], [0, 0, 4]]}, "Ge as an extra atom that has pushed Si off its site": {"place in the crystal, Å": [1.462, 6.617, 6.625], "nearest atoms, from there": ["Ge 0 0 0", "Ni 1.314 -1.314 1.47", "Si -1.539 1.539 0.992", "Ni -1.491 -1.329 -1.336", "Ni 1.329 1.491 -1.336", "Si -0.106 0.106 -2.627", "Si 2.63 0.111 0.089", "Si -0.111 -2.63 0.089", "Si 0.077 -0.077 2.916", "Si 0.025 2.962 -0.047", "Si -2.962 -0.025 -0.047", "Si 2.601 -2.601 0.088", "Si -0.102 -2.609 -2.62", "Si 2.609 0.102 -2.62", "Ni -1.478 1.478 3.076", "Si 2.611 0.11 2.809", "Si -0.11 -2.611 2.809", "Si 2.618 2.813 0.083", "Si -2.813 -2.618 0.083", "Si -2.819 0.109 -2.613", "Si -0.109 2.819 -2.613", "Si 0.089 2.992 2.871", "Si -2.992 -0.089 2.871", "Si -2.991 2.991 -0.066", "Ni 1.243 -3.936 -1.253", "Ni 3.936 -1.243 -1.253", "Ni 1.245 -1.245 -3.948"]}, "Ge on the Ni site": {"place in the crystal, Å": [0.0, 0.0, 0.0], "nearest atoms, from there": ["Ge 0 0 0", "Si 1.443 1.443 1.443", "Si -1.443 -1.443 1.443", "Si -1.443 1.443 -1.443", "Si -1.443 1.443 1.443", "Si 1.443 -1.443 -1.443", "Si 1.443 -1.443 1.443", "Si 1.443 1.443 -1.443", "Si -1.443 -1.443 -1.443", "Ni 2.731 2.731 0", "Ni -2.731 -2.731 0", "Ni 2.731 0 2.731", "Ni 0 -2.731 2.731", "Ni -2.731 0 -2.731", "Ni 0 2.731 -2.731", "Ni 0 2.731 2.731", "Ni -2.731 0 2.731", "Ni -2.731 2.731 0", "Ni 0 -2.731 -2.731", "Ni 2.731 0 -2.731", "Ni 2.731 -2.731 0"]}, "Ge on the Si site": {"place in the crystal, Å": [1.347, 1.347, 1.347], "nearest atoms, from there": ["Ge 0 0 0", "Ni -1.378 -1.378 -1.378", "Ni 1.378 1.378 -1.378", "Ni 1.378 -1.378 1.378", "Ni -1.378 1.378 1.378", "Si 0 0 2.719", "Si 0 2.719 0", "Si -2.719 0 0", "Si 2.719 0 0", "Si 0 -2.719 0", "Si 0 0 -2.719", "Si 2.697 2.697 0.001", "Si -2.697 -2.697 0.001", "Si 2.697 0.001 2.697", "Si -0.001 -2.697 2.697", "Si -2.697 0.001 -2.697", "Si -0.001 2.697 -2.697", "Si 0.001 2.697 2.697", "Si -2.697 -0.001 2.697", "Si -2.697 2.697 -0.001", "Si 0.001 -2.697 -2.697", "Si 2.697 -0.001 -2.697", "Si 2.697 -2.697 -0.001"]}, "Ge on one of Si's sites, near Si on the Ni site": {"place of the site that lost its atom, Å": [0.0, 0.0, 0.0], "nearest atoms, from there": ["Si -0.027 -0.027 -0.027", "Ge 1.397 1.397 1.397", "Si -1.413 -1.413 1.411", "Si -1.413 1.411 -1.413", "Si 1.411 -1.413 -1.413", "Si -1.431 1.41 1.41", "Si 1.41 -1.431 1.41", "Si 1.41 1.41 -1.431", "Si -1.421 -1.421 -1.421", "Ni -2.728 -2.728 -0.002", "Ni -2.728 -0.002 -2.728", "Ni -0.002 -2.728 -2.728", "Ni -0.005 -2.731 2.727", "Ni -0.005 2.727 -2.731", "Ni -2.731 -0.005 2.727", "Ni -2.731 2.727 -0.005", "Ni 2.727 -0.005 -2.731", "Ni 2.727 -2.731 -0.005", "Ni 2.754 2.754 -0.032", "Ni 2.754 -0.032 2.754", "Ni -0.032 2.754 2.754", "Si 1.349 1.349 4.076", "Si 1.349 4.076 1.349", "Si 4.076 1.349 1.349"]}}, "run_times": ["r²SCAN relaxation of the perfect crystal in our DFT code (3 atoms): 9 s on 8 vCPUs (AMD EPYC).", "r²SCAN relaxations from several starts, without symmetry, in our DFT code, 6 runs (81 to 82 atoms): 290 to 665 s each on 16 vCPUs (AMD EPYC, AMD EPYC 9R45, Intel Xeon 6975P-C).", "r²SCAN relaxation in our DFT code, 6 runs (192 to 193 atoms): 80 to 636 s each on 16 vCPUs (AMD EPYC, AMD EPYC 9755, Intel Xeon, Intel Xeon 6975P-C).", "r²SCAN search for lower electronic states in our DFT code, 4 runs (81 to 82 atoms): 167 to 546 s each on 16 vCPUs (AMD EPYC, Intel Xeon).", "PBEsol stresses of the perfect crystal, for its volume, in our DFT code (3 atoms): 7 s on 8 vCPUs (AMD EPYC).", "PBEsol search for lower electronic states in our DFT code, 4 runs (81 to 82 atoms): 205 to 511 s each on 16 vCPUs (AMD EPYC 9755, Intel Xeon, Intel Xeon Platinum 8488C).", "RPBE stresses of the perfect crystal, for its volume, in our DFT code (3 atoms): 7 s on 8 vCPUs (AMD EPYC).", "RPBE search for lower electronic states in our DFT code, 4 runs (81 to 82 atoms): 97 to 685 s each on 16 vCPUs (AMD EPYC, Intel Xeon, Intel Xeon 6975P-C).", "r²SCAN residual resistivity in our DFT code, 10 runs (81 to 193 atoms): 33 to 2,486 s each on 16 vCPUs (AMD EPYC, AMD EPYC 9755, AMD EPYC 9R45, Intel Xeon).", "PBEsol residual resistivity in our DFT code, 4 runs (192 to 193 atoms): 274 to 861 s each on 16 vCPUs (AMD EPYC, AMD EPYC 9755, Intel Xeon, Intel Xeon 6975P-C).", "RPBE residual resistivity in our DFT code, 4 runs (192 to 193 atoms): 295 to 419 s each on 16 vCPUs (AMD EPYC, Intel Xeon, Intel Xeon 6975P-C).", "LAK stresses of the perfect crystal, for its volume, in our DFT code (3 atoms): 10 s on 8 vCPUs (AMD EPYC).", "LAK residual resistivity in our DFT code, in which at least one calculation stopped for want of memory: 265 s on 16 vCPUs (AMD EPYC).", "LAK residual resistivity in our DFT code (193 atoms): 33 s on one H100.", "r²SCAN single point on the perfect supercell in our DFT code, 2 runs (81 to 192 atoms): 11 to 20 s each on 16 vCPUs (AMD EPYC).", "PBEsol single point on the perfect supercell in our DFT code (192 atoms): 15 s on 16 vCPUs (AMD EPYC).", "RPBE single point on the perfect supercell in our DFT code (192 atoms): 16 s on 16 vCPUs (AMD EPYC).", "r²SCAN stresses of the perfect crystal, for its volume, in our DFT code (3 atoms): 10 s on 8 vCPUs (AMD EPYC).", "LAK residual resistivity in our DFT code, 3 runs (192 atoms): 204 to 370 s each on 16 vCPUs (AMD EPYC, Intel Xeon)."]}